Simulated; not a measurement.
{"formula": "RbNaB2Br8", "space_group": "R-3", "property": "spin–orbit splittings at the band edges", "method": {"name": "r²SCAN with spin–orbit coupling", "program": "dft", "known_error": "In our tests on 11 semiconductors with no atom heavier than tellurium, r²SCAN's split-off energies were typically 5% under the measured ones (in Carrier and Wei, arXiv:cond-mat/0403409), while its gaps are usually too narrow, and its spin splittings have had only one test against measurement (Sakano et al., arXiv:1205.3005)."}, "notes": ["The bands, and so the gap, were made self-consistent with spin–orbit coupling, with no atom moved.", "The crystal has an inversion, which with time reversal keeps every level twofold, so no band's spins are split.", "The remaining notes are on the crystal's structure and ground state.", "The gap of a halide in r²SCAN+rVV10 is typically 25 to 35% too narrow, by our tests."], "values": {"r²SCAN_gap_without_the_coupling_eV": 5.28, "r²SCAN_gap_with_the_coupling_eV": 5.15, "valence_top_at": "Γ", "conduction_bottom_at": "Γ", "valence_spin_splitting_meV": 0, "valence_spin_splitting_coefficient_α_eV_Å": 0, "conduction_spin_splitting_meV": 0, "conduction_spin_splitting_coefficient_α_eV_Å": 0}, "structure": {"cell": {"a": 6.442, "c": 28.113}, "sites": [["Rb", "3a", 0, 0, 0], ["Na", "3b", 0, 0, 0.5], ["B", "6c", 0, 0, 0.2534], ["Br", "6c", 0, 0, 0.325], ["Br", "18f", 0.0259, 0.31, 0.7702]], "relaxed_in": "r²SCAN+rVV10", "starting_structure": "a calculated one from the Alexandria database"}, "ground_state": {"method": "r²SCAN+rVV10", "program": "dft", "energy_above_hull_meV_per_atom": 0, "magnetic_order": "none"}, "notes_on_the_results": {"notes": ["Without the coupling, neither edge is a threefold level that lies clear of the other bands, so no split-off energy is given."]}, "run_times": {"this_property": ["r²SCAN single point, 2 runs (12 atoms): 10 s (32 k-points) and 27 s (196 k-points) on 4 vCPUs (Intel Xeon).", "r²SCAN single point with band energies, 2 runs (12 atoms, 32 k-points): 20 s (bands at 50 k-points) and 23 s (bands at 30 k-points) on 4 vCPUs (Intel Xeon).", "r²SCAN single point with band energies (12 atoms, 32 k-points, bands at 56 k-points): 8 s on 16 vCPUs (Intel Xeon).", "r²SCAN+SOC single point with band energies (12 atoms, 32 k-points, with a search for the band edges over many further k-points): 7 s on 16 vCPUs (Intel Xeon).", "Together these used 9.3 vCPU-minutes."]}}